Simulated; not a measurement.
{"formula": "Mn2Si(P2O7)2", "space_group": "C2/c", "property": "lattice thermal conductivity", "of": {"temperature_K": 600}, "method": {"name": "the phonons' Boltzmann equation with three-phonon, four-phonon and isotope scattering but none by spins, and wave-like tunnelling between branches, on forces from r²SCAN+U", "program": "The DFT code, phono3py 4.13 and FourPhonon 1.3, with our own scripts for the force constants", "known_error": "In our test of r²SCAN near 300 K on 7 crystals with such strongly damped phonons, it was typically a factor of 1.4 from the measured value, and mostly too low. None of those was a metal or a magnet, or held hydrogen."}, "notes": ["The conductivity is a mean over directions, for the perfect lattice as it is at 0 K, whether or not that survives to this temperature.", "The force constants were fitted to the forces in 70 randomly displaced supercells, with Born charges found by perturbation theory with PBEsol+U, on the crystal as relaxed in that, with a U of 3.9 eV on Mn.", "The forces are those of the antiferromagnetic state that was calculated, at 0 K. Heat that the spins carry is left out, and so is their scattering of phonons. That scattering would lower the lattice's part, above all where the spins are disordered. In our test at 300 K, MnF₂, MnO and MnTe, and NiO and Fe₂O₃ with a U, came out at 0.7 to 1.4 times their measured conductivities, but Cr₂O₃ at 3.4 times.", "The strongest bonds set the cubic forces' share, which says little of a loosely held atom.", "The carriers' medians are weighted by the heat that each mode carries, and that of the free path needn't be the product of the other two. These medians follow whichever modes still carry the heat, so more scattering can raise them.", "Branches are counted from the lowest at each wavevector.", "The phonons' mesh has 126 wavevectors, and a listed mode's share of the heat is that of all its equivalent wavevectors together. The modes nearest Γ also stand for the longer waves that the mesh misses, so their shares, and those of the lowest frequencies, depend on the mesh. The four-phonon rates are sampled at random, so the lifetime and share of a mode that is scattered mostly that way can be far off.", "Tunnelling between branches is in the conductivity, and is left out of the shares of the heat and of the medians.", "An element's sites are numbered in the order in which the structure lists them.", "The heat capacity and the diffusivity too are the vibrations' alone.", "Wavevectors q are in the reciprocal axes of the conventional cell.", "The remaining notes are on the crystal's structure and ground state.", "In our tests on oxides of divalent Mn or Ni, the gap in r²SCAN with a U was mostly too narrow, by up to 1.8 eV.", "r²SCAN+U can choose the wrong magnetic order, or give one to a crystal that really has none."], "caution": "Some of these results are doubtful; see the notes after them.", "values": {"conductivity_W_per_m_K": 1.6, "conductivity_by_axis_W_per_m_K": {"a": 1.6, "b": 1.4, "c": 1.8}, "principal_conductivities_W_per_m_K": [1.4, 1.5, 1.9], "isotopically_pure_conductivity_W_per_m_K": 1.6, "conductivity_in_100_nm_grains_W_per_m_K": 1.5, "conductivity_by_axis_within_one_100_nm_grain_W_per_m_K": {"a": 1.5, "b": 1.3, "c": 1.8}, "frequency_below_which_heat_is_carried_in_100_nm_grains_cm-1": {"50%": 77, "90%": 615}, "percent_of_heat_by_the_lowest_three_branches_in_100_nm_grains": 48, "lattice_thermal_diffusivity_mm2_per_s": 0.56, "isochoric_heat_capacity_MJ_per_m3_K": 2.81, "heat_carriers": {"median_free_path_nm": 2.5, "median_speed_km_per_s": 2.5, "median_lifetime_ps": 1.1, "percent_of_heat_capacity_that_carries_half_the_heat": 1.2}, "frequency_below_which_heat_is_carried_cm-1": {"50%": 68, "90%": 607}, "percent_of_heat_by_frequency_cm-1": {"0 to 100": 62, "100 to 200": 13, "200 to 300": 7, "300 to 400": 2, "400 to 500": 2, "500 to 600": 4, "600 to 700": 3, "700 to 800": 2, "800 to 900": 0, "900 to 1000": 2, "over 1000": 4}, "percent_of_heat_by_branch": {"1": 20, "2": 22, "3": 10, "4": 4, "5": 2, "6": 2, "7 to 126": 40}, "modes_that_carry_the_most_heat": [{"branch": 3, "at": "q = (1/3, 0, 0)", "equivalent_wavevectors": 2, "frequency_cm-1": 39, "speed_km_per_s": 5.4, "lifetime_ps": 6.2, "percent_of_heat": 4.2}, {"branch": 1, "at": "q = (1/3, 1/7, 0)", "equivalent_wavevectors": 4, "frequency_cm-1": 37, "speed_km_per_s": 2.9, "lifetime_ps": 8.1, "percent_of_heat": 4.2}, {"branch": 2, "at": "q = (1/3, 0, 0)", "equivalent_wavevectors": 2, "frequency_cm-1": 28, "speed_km_per_s": 4.1, "lifetime_ps": 9.0, "percent_of_heat": 3.5}, {"branch": 2, "at": "q = (1/3, 0, −1/3)", "equivalent_wavevectors": 2, "frequency_cm-1": 39, "speed_km_per_s": 3.9, "lifetime_ps": 5.1, "percent_of_heat": 2.7}, {"branch": 1, "at": "q = (0, 0, 1/3)", "equivalent_wavevectors": 2, "frequency_cm-1": 29, "speed_km_per_s": 3.0, "lifetime_ps": 7.6, "percent_of_heat": 2.7}, {"branch": 2, "at": "q = (0, 1/7, 0)", "equivalent_wavevectors": 2, "frequency_cm-1": 36, "speed_km_per_s": 3.5, "lifetime_ps": 5.5, "percent_of_heat": 2.6}, {"branch": 2, "at": "q = (1/3, 1/7, 0)", "equivalent_wavevectors": 4, "frequency_cm-1": 41, "speed_km_per_s": 3.5, "lifetime_ps": 3.5, "percent_of_heat": 2.5}, {"branch": 2, "at": "q = (0, 0, 1/3)", "equivalent_wavevectors": 2, "frequency_cm-1": 37, "speed_km_per_s": 3.8, "lifetime_ps": 4.5, "percent_of_heat": 2.5}], "heat_capacity_weighted_anharmonic_linewidth_percent_of_frequency": 5.8, "that_linewidth_without_four_phonon_scattering_percent": 3.7, "cubic_forces_at_classical_thermal_displacements_percent_of_harmonic": 19, "four_phonon_percent_of_heat_carrying_phonons_scattering": 32, "tunnelling_percent_of_conductivity": 57}, "structure": {"cell": {"a": 17.14, "b": 5.072, "c": 12.411, "beta": 103.35}, "sites": [["Mn", "8f", 0.2461, 0.1544, 0.1313], ["Si", "4e", 0, 0.8511, 0.25], ["P", "8f", 0.1218, 0.3583, 0.6324], ["P", "8f", 0.1338, 0.169, 0.4147], ["O", "8f", 0.0433, 0.3363, 0.6765], ["O", "8f", 0.0636, 0.037, 0.3296], ["O", "8f", 0.0914, 0.2156, 0.5153], ["O", "8f", 0.1393, 0.3591, 0.1177], ["O", "8f", 0.153, 0.426, 0.3697], ["O", "8f", 0.1891, 0.1942, 0.7014], ["O", "8f", 0.2015, 0.0238, 0.9529]], "relaxed_in": "r²SCAN+U (U = 1.7 eV on Mn)", "starting_structure": "a measured one from the Crystallography Open Database"}, "ground_state": {"method": "r²SCAN+U", "program": "dft", "energy_above_hull_meV_per_atom": 0, "magnetic_order": "antiferromagnetic"}, "notes_on_the_results": {"notes": ["The direction of the lowest principal value lies along b.", "The conductivity would be 27% higher without four-phonon scattering, and unchanged in the relaxation-time approximation.", "Our own correction for the longest sound waves, which phono3py's mesh samples poorly, gives 6% of the conductivity.", "The grains' walls are taken to scatter every phonon. The conductivity in grains includes 0.90 W/(m K) of tunnelling, which was calculated again with the walls' scattering added to the modes' widths. The values by axis within one grain include tunnelling.", "Tunnelling isn't calculated again for the mean values without four-phonon scattering and with one isotope of each element, but is held at 0.89 W/(m K).", "By the fitted force constants, the lowest optical mode at Γ is 44 cm⁻¹, with 61% of its kinetic energy on O (24% on O2 and 12% on O1), 22% on Mn and 15% on P (12% on P1); and the lowest mode of the waves that double the cell, at the zone-boundary point q = (1, 0, 0), is 38 cm⁻¹, with 50% of its kinetic energy on O, 27% on P (14% on P1 and 13% on P2) and 23% on Mn. Under 40 cm⁻¹ the fit can be off by tens of cm⁻¹, and can hide a weak instability. A mode can be low because its atoms are heavy, so these shares needn't show which atom is held most loosely.", "At 600 K its phonons are strongly damped. Heat then also shifts their frequencies, which is left out, and can change the value by a third or more.", "A separate calculation of its harmonic spectrum, by frozen waves, found no imaginary mode at its own wavevectors."]}, "run_times": {"this_property": ["Drawing of randomly displaced supercells: 6 s on 4 vCPUs (AMD EPYC).", "r²SCAN+U single point, 74 runs (spin-polarised): from 14 s (126 atoms, 2 k-points) to 1.8 min (210 atoms, 4 k-points) on 16 vCPUs (AMD EPYC), summing to 59 min.", "PBEsol+U single point, 2 runs (42 atoms, spin-polarised): 17 s (25 k-points) and 41 s (96 k-points) on 16 vCPUs (AMD EPYC).", "PBEsol+U relaxation (42 atoms, 25 k-points, spin-polarised, 8 steps): 42 s on 16 vCPUs (AMD EPYC).", "PBEsol+U single point with band energies, 3 runs (42 atoms, 96 k-points, spin-polarised): from 47 s (bands at 15 k-points) to 95 s (bands at 106 k-points) on 16 vCPUs (AMD EPYC), summing to 3.2 min.", "PBEsol+U DFPT permittivity and Born charges with their ground state (42 atoms, 25 k-points, spin-polarised): 8.4 min on 16 vCPUs (AMD EPYC).", "phono3py and FourPhonon, phonon Boltzmann transport with three-phonon scattering and randomly sampled four-phonon processes, after a fit of force constants to given forces (42 atoms, 126 three-phonon q-points): 21 min on 16 vCPUs (AMD EPYC).", "Together these used 25 vCPU-hours."]}}